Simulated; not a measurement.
{"formula": "C3H6MnN4O4", "space_group": "Pca2_1", "property": "surface energy and band edges", "of": {"face": "(1 1 0)", "termination": "H, with H3O at 0.13 Å beneath it as cut"}, "method": {"name": "r²SCAN+rVV10 on a slab, with HSE06 for the band edges that are marked so", "program": "dft", "known_error": "Magnets with a gap are untested, and on ten faces of other crystals ionisation energies were on average 0.8 eV too low in r²SCAN and 0.4 eV off in HSE06, and up to 1.7 and 1.1 too low."}, "notes": ["The slab was started in the crystal's magnetic order, and no other was tried at the face.", "The band edges are the crystal's own, and leave out the face's states in the gap.", "Layers, chains or molecules can stay where the learned potential left them, with forces under the limit, so the outer atoms' moves are unsure.", "The moments are sizes, for each element's outermost atoms, however deep those lie. Each is within a sphere whose radius is about 0.4 of its atom's shortest bond, so a change in that bond at the face changes the value by that alone.", "The slab's atoms weren't shaken in DFT, so any distortion that orders the orbitals at the face may have been missed. In our tests with a U on six faces whose ions have a choice of orbitals, shaking lowered two surface energies, by 12 and 23%.", "The slab is bare and stoichiometric. A learned potential (PET-OMat) chose its cut and starting positions, from which r²SCAN+rVV10 relaxed it, with its middle held. A reconstruction may have been missed.", "The remaining notes are on the crystal's structure and ground state.", "Without a U, the gap in r²SCAN+rVV10 of a compound with moments on an open d shell can be several times too narrow.", "r²SCAN+rVV10 can choose the wrong magnetic order, or give one to a crystal that really has none."], "caution": "Some of these results are doubtful; see the notes after them.", "values": {"surface_energy_J_per_m2": 0.39, "ionisation_energy_eV": 5.42, "electron_affinity_eV": 2.58, "ionisation_energy_hse06_eV": 6.73, "electron_affinity_hse06_eV": 1.96, "gap_at_face_eV": 2.69, "filled_surface_states_above_valence_top_eV": 0.16, "tensile_surface_stress_averaged_over_directions_N_per_m": 0.7, "outer_atoms_move_out_from_slab_middle_A": {"H": -0.15}, "moment_within_spheres_of_topmost_atoms_μB": {"Mn": 4.14}, "their_moment_within_spheres_in_the_crystal_μB": {"Mn": 4.2}}, "structure": {"cell": {"a": 9.741, "b": 8.371, "c": 8.108}, "sites": [["Mn", "4a", 0.0617, 0.2474, 0], ["C", "4a", 0.1849, 0.9913, 0.4661], ["C", "4a", 0.2477, 0.7021, 0.423], ["C", "4a", 0.2496, 0.8667, 0.855], ["O", "4a", 0.0442, 0.2464, 0.7287], ["O", "4a", 0.0657, 0.9675, 0.5217], ["O", "4a", 0.0718, 0.2669, 0.2626], ["O", "4a", 0.2506, 0.1179, 0.4949], ["N", "4a", 0.1413, 0.632, 0.4984], ["N", "4a", 0.1465, 0.6021, 0.9146], ["N", "4a", 0.1836, 0.4852, 0.5371], ["N", "4a", 0.1899, 0.468, 0.986], ["H", "4a", 0.0018, 0.3299, 0.3241], ["H", "4a", 0.0546, 0.1497, 0.6622], ["H", "4a", 0.0903, 0.3306, 0.6645], ["H", "4a", 0.1486, 0.2498, 0.3362], ["H", "4a", 0.1442, 0.8998, 0.8265], ["H", "4a", 0.1907, 0.8682, 0.2403]], "relaxed_in": "r²SCAN+rVV10", "starting_structure": "a measured one from the Crystallography Open Database", "slab": {"atoms": 216, "thickness_A": 19.0, "surface_cell": {"a": 8.11, "b": 12.84, "gamma": 90.0}}}, "ground_state": {"method": "r²SCAN+rVV10", "program": "dft", "energy_above_hull_meV_per_atom": 175, "magnetic_order": "antiferromagnetic"}, "notes_on_the_results": {"notes": ["Those differ slightly, which adds to the error of any difference between the runs, and can by itself fail a check.", "The cut breaks 1.9 Mn–N (2.23 Å) and 1.9 Mn–O (2.13 Å) bonds per nm², besides 3.8 H···O (1.91 to 1.97 Å) and 1.9 H···N (1.89 Å) hydrogen bonds, for the two new faces together.", "The remaining notes are on the crystal's structure and ground state.", "In rougher runs, whose k-points may differ, another magnetic order lies only 2.5 meV per Mn above the one that is given, and has a gap in r²SCAN+rVV10 that is about 0.3 eV narrower."]}, "run_times": {"this_property": ["The learned potential PET-OMat, first guess at the structure, which DFT may not use (72 atoms): 21 s on 4 vCPUs (Intel Xeon).", "The learned potential PET-OMat, screening and relaxations of candidate slabs, 8 runs: from 8 s (at most 96 atoms) to 18 min (at most 200 atoms, 6 faces) on 16 vCPUs (AMD EPYC), summing to 47 min.", "r²SCAN+rVV10 relaxation in a fixed cell, 7 runs (4 k-points, spin-polarised, cell with vacuum): from 3.6 min (216 atoms, 8 steps) to 6.4 min (144 atoms, 21 steps) on 16 vCPUs (Intel Xeon), summing to 35 min.", "r²SCAN+rVV10 single point, 16 runs (spin-polarised): from 30 s (72 atoms, 3×3×3 k-mesh) to 11 min (216 atoms, 9 k-points, cell with vacuum) on 16 vCPUs (Intel Xeon), summing to 44 min.", "r²SCAN+rVV10 single point (216 atoms, 42 k-points, spin-polarised, cell with vacuum): 30 min on 32 vCPUs (Intel Xeon).", "r²SCAN+rVV10 single point with band energies, 4 runs (spin-polarised): from 31 s (72 atoms, 3×3×3 k-mesh, bands at 1 k-point) to 12 min (216 atoms, 6 k-points, bands at 17 k-points, cell with vacuum) on 16 vCPUs (Intel Xeon), summing to 32 min.", "HSE06 single point with band energies (72 atoms, 3×3×3 k-mesh, bands at 3 k-points, spin-polarised): 3.2 min on 32 vCPUs (Intel Xeon).", "HSE06 single point, 3 runs (144 atoms, spin-polarised, cell with vacuum): from 6.2 min (2 k-points) to 8.7 min (4 k-points) on 16 vCPUs (Intel Xeon), summing to 22 min.", "r²SCAN+rVV10 single point (216 atoms, 9 k-points, spin-polarised, cell with vacuum): 88 min on 16 vCPUs (Intel Xeon).", "r²SCAN+rVV10 single point (216 atoms, 42 k-points, spin-polarised, cell with vacuum): 55 min on 32 vCPUs (Intel Xeon).", "Together these used 118 vCPU-hours.", "These runs were for 6 cuts of its faces together."]}}